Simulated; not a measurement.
{"formula": "Rb2U2VSe6", "space_group": "C2/m", "property": "electric field gradients and quadrupole couplings", "method": {"name": "r²SCAN+rVV10", "program": "our DFT code", "known_error": "In our tests on 74 crystals, none a known magnet or with a U, 83 quadrupole couplings lay typically 10% from the measured ones, but small ones can be far off, and in four salts with nearly degenerate d orbitals Fe's Mössbauer splittings were mostly 1.6 to 3 times too large."}, "notes": ["The gradients are for atoms at rest. Vzz is the tensor's principal value of largest size. A coupling is the size of eQVzz/h, for the isotope's tabulated quadrupole moment Q (Stone, IAEA, INDC(NDS)-0833, 2021). A site's number counts its element's sites in the structure's order.", "Spin–orbit coupling is left out, which can move the gradients at and beside U. In our tests it moved some heavy elements' by next to nothing, and Bi's in Bi₂Se₃ by over half.", "The gradients are those of the magnetic state, whose order, uneven filling of the orbitals or slight distortion can give a site a gradient or an asymmetry that the structure's symmetry forbids. Where it makes a site's atoms differ, the largest is given. An NQR line leaves out the hyperfine field of that order, which would split it.", "The remaining notes are on the crystal's structure and ground state.", "A partly filled 5f shell has several states in r²SCAN, and a calculation can end in one that is up to 0.1 eV per atom above the lowest, with another gap and another ranking of the magnetic orders.", "The ground state's moments on uranium are the spins alone, without the orbital moments that spin–orbit coupling brings. The real moments on uranium, and their order, may be quite different, or they may vanish.", "r²SCAN puts the filled 5f levels of uranium too high and the empty ones too low, which can close a gap, and then makes its magnetic order unreliable.", "r²SCAN+rVV10 can give a metal moments that are too large, or that the real one lacks, and can choose the wrong order."], "caution": "Some of these results are doubtful; see the notes after them.", "values": {"sites": {"Rb": {"Vzz_1e21_V_per_m2": -5.47, "asymmetry": 0.1, "isotope": "87Rb", "quadrupole_coupling_size_MHz": 17.7, "highest_NQR_line_MHz": 8.84}, "U": {"Vzz_1e21_V_per_m2": null}, "V": {"Vzz_1e21_V_per_m2": -2.09, "asymmetry": 0.26, "Vzz_axis": "at 50° to its shortest bond (to Se)", "isotope": "51V", "quadrupole_coupling_size_MHz": 2.62, "highest_NQR_line_MHz": 0.558}, "Se1": {"Vzz_1e21_V_per_m2": 5.99, "asymmetry": 0.07}, "Se2": {"Vzz_1e21_V_per_m2": 5.96, "asymmetry": 0.27}}}, "structure": {"cell": {"a": 7.016, "b": 12.023, "c": 8.438, "beta": 106.46}, "sites": [["Rb", "4g", 0, 0.1696, 0], ["U", "4h", 0, 0.3334, 0.5], ["V", "2c", 0, 0, 0.5], ["Se", "4i", 0.2525, 0, 0.311], ["Se", "8j", 0.2254, 0.1587, 0.6917]], "relaxed_in": "r²SCAN+rVV10", "starting_structure": "a calculated one from the Alexandria database"}, "ground_state": {"method": "r²SCAN+rVV10", "program": "our DFT code", "energy_above_hull_meV_per_atom": 20, "magnetic_order": "ferromagnetic", "kind_of_order_is_decided_in_this_method": false}, "repeats": [{"of": "a calculation of field gradients", "report": ["Where the record gives no value, any figure that this repeat has for it isn't a value either.", "Electric field gradients at V, by VASP in r²SCAN+rVV10, for the crystal at rest. Vzz is the tensor's principal value of largest size, in 10²¹ V/m², and η its asymmetry. C_Q is the size of eQVzz/h, for ⁵¹V, which has spin 7/2 and Q = −52 mb. Every atom is held where it was in our DFT code's calculation of the field gradients.", "V: Vzz = −2.04 at 50° to its shortest bond (to Se) and η = 0.27, so ⁵¹V has C_Q = 2.57 MHz and its highest NQR line at 0.546 MHz.", "Vzz at other sites: Rb −5.65, U +10.6, Se1 +5.97, Se2 +5.93. Vzz at U is unsure, since the f shell may be partly filled, and this calculation can't be relied on for which of its orbitals are filled.", "Spin–orbit coupling is left out, which can move the gradients at and beside U.", "In our tests in r²SCAN, gradients of over 10²¹ V/m² differed between the two codes by 2.5% in the median, and by 14% or more at one site in ten.", "The number of sites follows from the structure, which the repeat holds, so it isn't checked."]}], "notes_on_the_results": {"notes": ["In 10²¹ V/m², Vzz comes out as +8.06 (asymmetry 0.09) at U. That isn't given as a value, since the f shell may be partly filled, and this calculation can't be relied on for which of its orbitals are filled.", "By Löwdin's projections, V's d orbitals hold 3.69 electrons, and dxy + dx²−y² − (dxz + dyz)/2 − dz² is −0.12, with z along the axis of Vzz. These counts move charge from anions to cations, so they compare only between sites with like neighbours, and to about 0.03 electron. A positive imbalance makes Vzz more positive, but uneven p orbitals, which aren't counted, often outweigh it.", "At Rb, Se1 and Se2, a coarser mesh of k-points may change the gradient by up to a quarter, or by 0.04 × 10²¹ V/m² where it is small.", "The remaining notes are on the crystal's structure and ground state.", "The magnetic order is undecided, since the lowest states are too close to rank with confidence.", "The ground state's bands, in r²SCAN+rVV10, touch or overlap only slightly, and that functional can close a real gap."]}, "run_times": {"this_property": ["Our DFT code, r²SCAN+rVV10 single point with electric field gradients, 2 runs (11 atoms, spin-polarised): 2.0 min (240 k-points) and 3.7 min (567 k-points) on 16 vCPUs (Intel Xeon).", "Our DFT code, r²SCAN+rVV10 single point (11 atoms, 294 k-points, spin-polarised): 3.1 min on 16 vCPUs (Intel Xeon).", "Together these used 2.4 vCPU-hours."]}}